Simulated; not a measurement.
{"fragment": "TiCpCl3", "formula": "TiC5H5Cl3", "covered_by": "Cl*, 12 in the cell, or 8.6 a nm²", "abbreviations": {"Cp": "cyclopentadienyl, C5H5"}, "face": "Al₃Ti(110)", "about": "Part of a network of reactions for the thermal atomic layer deposition of Al3Ti on itself. The slab was cut from the crystal at rev-vdW-DF2's lattice (a = 3.833, c = 8.610 Å), and is 8.1 Å thick, with its lowest 57% of atoms held and Al outermost. In rev-vdW-DF2 it had the lowest surface energy of 23 endings of 9 low-index faces that aren't polar, each in its smallest cell, at chemical potentials midway between those of the film's equilibria with its two neighbouring solids. In rev-vdW-DF2's tests of this slab with Cl, CO and an adatom, a finer k-mesh than the energies' moved an energy of adsorption by up to 0.03 eV (1.9%), a wider cell (where the site was the same) by 0.007 eV (0.5%), and more held layers by 0.07 eV (4.5%), where the percentages are of those energies' mean size.", "method": "Plane-wave PAW DFT in our DFT code. rev-vdW-DF2 made the structures and vibrations, from starts that learned potentials proposed, and r²SCAN+rVV10, optB88-vdW and RPBE are single points on those structures. optB88-vdW is close kin to rev-vdW-DF2, so their agreement shows little. RPBE has no dispersion, so it binds large fragments too weakly, to the slab and to each other. A star marks what is adsorbed. Energies are electronic, with no zero-point energy unless they say so. PET-MAD ran with D3 dispersion. The slab is Al66Ti18, with its lowest 48 atoms held, in a cell of 1.40 nm² by 30 Å, with a dipole correction. Its k-mesh is 2×2 shifted for structures and 3×3 shifted for energies, which are extrapolated from a Gaussian smearing of 0.2 eV. Each energy had a search for lower electronic states. rev-vdW-DF2's also tested for a magnet, and the other methods have spin only where it found one. In a bond or a structure the slab's atoms are marked (s) and the layer's (l), and z is from the slab's highest atom under the layer alone. Atoms count as bonded within 1.22 times the sum of their covalent radii plus 0.1 Å, and hollows of different stacking aren't told apart. Wavenumbers are with the slab held still, so by the reduced mass the stretch of a bond to one of its atoms is too low, by up to about half where that atom is much the lighter. The layer is held still too, so the stretch of a heavy atom's bond to one of its light atoms can be several times too low. The layer's copies are spectators, and whatever the equation names is added to them. Every structure has that same count, which stay whole on the slab but are arranged anew, and its energy is taken against the layer alone, as its own search arranged it, which needn't be the lowest way. What is added can squeeze the spectators into the rest of a small cell, which can cost more than on a wide face at this coverage. Only a metal atom that is added, bare or in a complex, may bond to spectators, and not if one of its ligands is their like. Any other bond to one counts as another species, and so as another step. Whether such a layer would form, or last at a process's temperature, isn't tested here.", "the_layer_alone_in_rev-vdW-DF2": {"copies_by_their_bonds": {"Cl to 2 Al": 8, "Cl to 2 Al and 1 Ti": 3, "Cl to 1 Al": 1}, "it_rebuilds_the_face": "It moves atoms of the slab by up to about 1.6 Å."}, "known_errors": ["Against 9 binding energies of H, O and small molecules on Ru, Rh and Ir, derived from measurements, the mean absolute error was 0.33 eV (29% of the mean size) in rev-vdW-DF2, 0.49 (43%) in r²SCAN+rVV10, 0.33 (29%) in optB88-vdW and 0.29 (25%) in RPBE. In rev-vdW-DF2, all of them were too strong. RPBE's error is mostly that of NH₃ and two alkanes, which it binds too weakly or not at all. In rev-vdW-DF2, 7 differences between them of over 0.2 eV (0.61 on average) were 25% off, and 100% had the right sign. So rev-vdW-DF2 missed our pass mark (0.2 eV and 25%, with differences under 50% off and 85% right in sign). Trends between faces are barely tested. No measured case had a halogen, a precursor or a large ligand, or was on Mo or a compound.", "In all 26 whole reactions that were checked against tabulated enthalpies (of metal halides, carbonyls and RuO₄), all four methods put the way from the gaseous precursor to the film too far uphill, by a mean 1.6 to 1.9 eV a molecule (47% to 57% of the mean size). Their spread doesn't show this error, and how it's shared among the steps is unknown.", "That check is of clean faces. Among spectators only two values were checked, water's binding among O on Ru and CO's barrier to burning among O on Rh (with 0.44 of a layer, against the measured 0.5), and the mean absolute error was 0.18 eV (20% of the mean size) in rev-vdW-DF2, 0.33 (37%) in r²SCAN+rVV10, 0.18 (21%) in optB88-vdW and 0.27 (30%) in RPBE. These are too few for a pass.", "A lower arrangement may exist. A fragment that is no step's reactant has seldom had such a start.", "Of 161 random states and tops on covered faces, a search twice as long from another seed found one lower by over 0.1 eV for 29 (18%), by 1.12 eV at most, and only a higher one for 25. It found one for 1 of the 2 that had none.", "In 14 random cases with no spin in the narrower cells, VASP's r²SCAN+rVV10 gave the saddles' heights over their two ends within 0.008 eV of this program's on average (1.0% of their mean size), and 0.04 eV at worst."], "search": "The learned potential PET-MAD relaxed 112 starts, and then 64 changes to the lowest. The starts brought the free molecule down onto the layer or into a hole in it, or took its poses from the clean face, so a lower form may lie behind a barrier. Some were set aside, as one of the slab's atoms left its site (11 starts); it bonded to a spectator (3 starts); it broke up (1 start). Another learned potential relaxed the lowest again. DFT relaxed 6 of the proposed structures.", "reaction": "TiCpCl3(g) → TiCpCl3*", "its_energy_eV": {"covered": {"rev-vdW-DF2": -0.55, "r²SCAN+rVV10": -0.55, "optB88-vdW": -0.76, "RPBE": 0.68, "range": "1.44 eV, 227% of their mean size (0.21 eV without RPBE)", "signs": "differ, but only by RPBE's"}, "clean": {"rev-vdW-DF2": -0.92, "r²SCAN+rVV10": -1.12, "optB88-vdW": -1.07, "RPBE": -0.1}}, "rise_from_the_clean_face_eV": {"rev-vdW-DF2": 0.37, "r²SCAN+rVV10": 0.57, "optB88-vdW": 0.31, "RPBE": 0.79, "range": "0.48 eV, 94% of their mean size (0.26 eV without RPBE)", "signs": "agree"}, "in_rev-vdW-DF2": {"bonded": "no bond to the slab", "bonded_on_the_clean_face": "Cl to 1 Al (×2)", "bonds_to_the_slab_Å": "none, and the nearest contact is 3.21 Å", "own_bonds_Å": {"Ti1–C2": 2.36, "Ti1–C4": 2.38, "C2–C4": 1.42, "Ti1–C6": 2.36, "C4–C6": 1.42, "Ti1–C8": 2.35, "C6–C8": 1.42, "Ti1–C10": 2.35, "C2–C10": 1.42, "C8–C10": 1.42, "Ti1–Cl12": 2.22, "Ti1–Cl13": 2.25, "Ti1–Cl14": 2.23}, "bader_charge_e": -0.03, "bader_charges_e": {"Ti1": 1.84, "C2": -0.14, "C4": -0.12, "C6": -0.13, "C8": -0.14, "C10": -0.12, "Cl12": -0.53, "Cl13": -0.59, "Cl14": -0.53}, "work_function_eV": {"the_layer_alone": 5.17, "with_it": 4.62}, "wavenumbers_cm-1": "16 20 36 43 48 56 75 119 136 150 154 162 262 288 316 405 429 442 591 592 813 826 829 832 839 908 925 1011 1016 1057 1061 1129 1254 1361 1364 1429 1432 3137 3142 3151 3156 3164", "to_the_nearest_spectators_Å": ["H5–Cl(l) 2.92", "Cl13–Cl(l) 3.27", "Cl13–Cl(l) 3.37"], "structure_Å": "Ti1 0.00 0.00 3.82; C2 -1.51 1.69 4.50; H3 -1.34 2.70 4.12; C4 -2.28 0.68 3.86; H5 -2.82 0.78 2.92; C6 -2.16 -0.51 4.62; H7 -2.59 -1.47 4.36; C8 -1.33 -0.23 5.74; H9 -1.02 -0.95 6.49; C10 -0.93 1.13 5.67; H11 -0.27 1.64 6.35; Cl12 1.89 1.08 4.29; Cl13 -0.19 0.34 1.60; Cl14 0.53 -2.16 3.95; Cl(l) -3.88 -1.53 1.49; Cl(l) 0.04 -2.70 0.41; Cl(l) -2.43 2.18 -0.11"}, "notes": ["TiCpCl3* is bound differently on the clean face (Cl to 1 Al (×2)), so the two faces' values are of unlike states."], "doubts": ["Some of these results are doubtful; see the notes after them."], "notes_on_the_results": {"doubts": ["TiCpCl3*, with the layer, moves an atom of the slab by about 1.7 Å, so it doesn't simply lie on the face as that was cut.", "In rev-vdW-DF2 2 of 6 starts of TiCpCl3* didn't stay as they were. The lowest of those moved an atom of the surface by 2.2 Å, 0.06 eV above the given state.", "TiCpCl3* on the clean face has a moment in r²SCAN+rVV10 that differs from rev-vdW-DF2's by over 2 μB, so that energy may include the slab's own magnetism.", "The layer itself may not last. In rev-vdW-DF2 a structure of it in which one of the slab's atoms left its site lay 0.43 eV lower, and was set aside."]}, "run_times": ["a search for a fragment's layers with the learned potential PET-MAD (108 atoms): 3,457 s on 16 vCPUs (AMD EPYC).", "anneals by molecular dynamics, and relaxations with a learned potential, and not DFT (96 atoms): 129 s on one shared H100.", "relaxations with a learned potential, and not DFT, 2 runs (96 to 110 atoms): 2 s each on one shared H100.", "rev-vdW-DF2 relaxation of a slab in our DFT code, 11 runs (96 to 110 atoms): 67 to 1,877 s each on 16 vCPUs (AMD EPYC, Intel Xeon).", "rev-vdW-DF2 single point on a slab in our DFT code, with a search for lower electronic states, 4 runs (96 to 110 atoms): 26 to 323 s each on 16 vCPUs (AMD EPYC).", "a search for a fragment's poses with the learned potential PET-MAD (98 atoms): 446 s on 16 vCPUs (AMD EPYC).", "a search for a fragment's poses among spectators with the learned potential PET-MAD (110 atoms): 1,387 s on 16 vCPUs (Intel Xeon).", "r²SCAN+rVV10 single point on a slab in our DFT code, with a search for lower electronic states, 2 runs (96 to 110 atoms): 427 to 458 s each on 16 vCPUs (Intel Xeon).", "optB88-vdW single point on a slab in our DFT code, with a search for lower electronic states, 2 runs (96 to 110 atoms): 40 to 113 s each on 16 vCPUs (AMD EPYC, Intel Xeon).", "RPBE single point on a slab in our DFT code, with a search for lower electronic states, 2 runs (96 to 110 atoms): 39 to 112 s each on 16 vCPUs (AMD EPYC, Intel Xeon).", "rev-vdW-DF2 force constants of an adsorbate by finite differences in our DFT code, 3 runs (110 atoms): 469 to 1,256 s each on 16 vCPUs (AMD EPYC, Intel Xeon)."]}